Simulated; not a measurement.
{"formula": "Sb16Se21S3", "space_group": "P-1", "property": "band gap under pressure", "method": {"name": "r²SCAN+rVV10, from cells of slightly less and more volume with the shape and atoms relaxed, at 0 K", "program": "dft", "known_error": "In our tests of r²SCAN on nine mostly stiff crystals without moments, the gap's dE/d ln V was on average 1.0 eV from the measured one and its dE/dP 7 meV per GPa, though a soft crystal's error per GPa can be many times that."}, "notes": ["Its molecules, chains or layers are only weakly bound to one another, so the modulus, and any slope per GPa, is rough.", "The slopes leave out spin–orbit coupling, which can change them.", "The remaining notes are on the crystal's structure and ground state.", "Without spin–orbit coupling, a narrow gap in r²SCAN+rVV10 of a compound of Sb, Te, Hg or Tl can be too wide as well as too narrow."], "caution": "Some of these results are doubtful; see the notes after them.", "values": {"gap_slope_with_pressure_meV_per_GPa": -16.5, "gap_slope_with_log_volume_eV": 0.38, "least_direct_gap_slope_with_log_volume_eV": 1.01, "hydrostatic_bulk_modulus_GPa": 23.2}, "structure": {"cell": {"a": 14.046, "b": 14.048, "c": 14.379, "alpha": 108.29, "beta": 108.12, "gamma": 111.15}, "sites": [["Sb", "2i", 0.0374, 0.3669, 0.0291], ["Sb", "2i", 0.1047, 0.6399, 0.361], ["Sb", "2i", 0.1174, 0.1548, 0.1432], ["Sb", "2i", 0.1166, 0.2883, 0.5305], ["Sb", "2i", 0.1318, 0.0984, 0.8561], ["Sb", "2i", 0.1358, 0.9582, 0.4696], ["Sb", "2i", 0.155, 0.6147, 0.6472], ["Sb", "2i", 0.2123, 0.8844, 0.9696], ["Sb", "2i", 0.2896, 0.6173, 0.032], ["Sb", "2i", 0.3429, 0.8817, 0.358], ["Sb", "2i", 0.3628, 0.3984, 0.1414], ["Sb", "2i", 0.3682, 0.5397, 0.5307], ["Sb", "2i", 0.3833, 0.2131, 0.4689], ["Sb", "2i", 0.3842, 0.3445, 0.8531], ["Sb", "2i", 0.4035, 0.8698, 0.6456], ["Sb", "2i", 0.4604, 0.133, 0.97], ["Se", "2i", 0.0305, 0.9, 0.054], ["Se", "2i", 0.053, 0.8621, 0.7908], ["Se", "2i", 0.0972, 0.1549, 0.6286], ["Se", "2i", 0.0987, 0.6536, 0.8735], ["Se", "2i", 0.1016, 0.4743, 0.447], ["Se", "2i", 0.1381, 0.4453, 0.7101], ["Se", "2i", 0.148, 0.7811, 0.5556], ["Se", "2i", 0.1538, 0.0962, 0.3726], ["Se", "2i", 0.1534, 0.6006, 0.1298], ["Se", "2i", 0.1952, 0.3899, 0.2097], ["Se", "2i", 0.2206, 0.3514, 0.9453], ["Se", "2i", 0.3025, 0.1098, 0.7896], ["Se", "2i", 0.3459, 0.8998, 0.871], ["Se", "2i", 0.3509, 0.4056, 0.6268], ["Se", "2i", 0.3623, 0.0532, 0.2909], ["Se", "2i", 0.3904, 0.6977, 0.7104], ["Se", "2i", 0.3989, 0.3458, 0.369], ["Se", "2i", 0.4028, 0.0328, 0.5559], ["Se", "2i", 0.4059, 0.8506, 0.1272], ["Se", "2i", 0.4451, 0.638, 0.2116], ["Se", "2i", 0.4721, 0.6016, 0.9486], ["S", "2i", 0.1203, 0.8086, 0.3025], ["S", "2i", 0.2683, 0.1525, 0.0448], ["S", "2i", 0.3462, 0.7323, 0.4548]], "relaxed_in": "r²SCAN+rVV10", "starting_structure": "an ordered model of a disordered alloy, made by putting other elements into a structure from the Materials Project or the Crystallography Open Database and relaxing it with the learned potential PET-OMat"}, "ground_state": {"method": "r²SCAN+rVV10", "program": "dft", "energy_above_hull_meV_per_atom": 2, "band_gap_eV": 1.16, "band_gap_with_spin_orbit_eV": 1.08, "magnetic_order": "none"}, "notes_on_the_results": {"notes": ["With 2% less and more volume (steps of 0.02 in ln V), and the shape and atoms relaxed, the pressure changes by +0.50 and −0.42 GPa, which is a bulk modulus of 23.2 GPa. Each 1% of volume changes a by 0.24%, b by 0.24% and c by 0.44%, and the angles too.", "The r²SCAN+rVV10 gap changes by −7 meV when squeezed and by +9 meV when stretched, so dE/d ln V is 0.38 eV and dE/dP is −16.5 meV per GPa.", "The least direct gap changes by −20 meV when squeezed and by +20 meV when stretched, so its dE/d ln V is 1.01 eV and its dE/dP is −43.4 meV per GPa.", "A slope of under 1 eV in the volume is within the method's error, so even its sign is unsure."]}, "run_times": {"this_property": ["r²SCAN+rVV10 relaxation in a fixed cell, 11 runs (80 atoms, 3×3×3 k-mesh): from 2.0 min (1 step) to 11 min (3 steps) on 16 vCPUs, summing to 64 min.", "r²SCAN+rVV10 single point with band energies, 3 runs (80 atoms, 8 k-points): from 97 s (bands at 16 k-points) to 2.0 min (bands at 20 k-points) on 16 vCPUs (AMD EPYC), summing to 5.5 min.", "Together these used 19 vCPU-hours."]}}